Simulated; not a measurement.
{"formula": "Sn4BiSb5", "space_group": "I4/mmm", "property": "electric field gradients and quadrupole couplings", "method": {"name": "r²SCAN+rVV10", "program": "dft", "known_error": "In our tests on 74 crystals, 83 quadrupole couplings of various elements lay typically 10% from the measured ones, and within 25% four times in five, though small ones can be far off."}, "notes": ["Spin–orbit coupling is left out, which can move the gradients at and beside Sn, Bi and Sb. In our tests it moved some heavy elements' by next to nothing, and Bi's in Bi₂Se₃ by over half."], "caution": "Some of these results are doubtful; see the notes after them.", "structure": {"cell": {"a": 4.36, "c": 30.605}, "sites": [["Sn", "4e", 0, 0, 0.2009], ["Sn", "4e", 0, 0, 0.3999], ["Bi", "2a", 0, 0, 0], ["Sb", "2b", 0, 0, 0.5], ["Sb", "4e", 0, 0, 0.1022], ["Sb", "4e", 0, 0, 0.3003]], "relaxed_in": "r²SCAN+rVV10", "starting_structure": "a calculated one from the Alexandria database"}, "values": {"sites": null}, "ground_state": {"method": "r²SCAN+rVV10", "program": "dft", "energy_above_hull_meV_per_atom": 21, "magnetic_order": "none"}, "notes_on_the_results": {"notes": ["The gradients are for atoms at rest. Vzz is the tensor's principal value of largest size, in 10²¹ V/m², and η its asymmetry. C_Q is the size of eQVzz/h, for ²⁰⁹Bi, which has spin 9/2 and Q = −422 mb (arXiv:2503.19488). A site's number counts its element's sites in the structure's order. None is given as a value, since a gradient at Bi didn't settle.", "The gradient at Bi didn't settle, since its Vzz of about +0.17 changes by 0.78 on a coarser mesh of k-points.", "Vzz at other sites: Sn1 −1.60, Sn2 −0.59, Sb1 −3.62, Sb2 +3.20, Sb3 +0.73. Vzz at Sn2 and Sb3 is unsure, since it changes much with the k-points.", "At another element's site that isn't called unsure, a coarser mesh of k-points may change the gradient by up to a quarter, or by 0.04 × 10²¹ V/m² where it is small."]}, "run_times": {"this_property": ["r²SCAN+rVV10 single point with electric field gradients, 2 runs (10 atoms, 800 eV cutoff): 26 s (675 k-points) and 66 s (1,600 k-points) on 16 vCPUs (AMD EPYC)."]}}